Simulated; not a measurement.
{"film": "amorphous Ge₂As₃Se₅", "guest": "Fe", "method": "Plane-wave PAW DFT in our DFT code, at Γ, in fixed periodic cells with one added atom of the guest. Many starts were proposed by a learned potential, and r²SCAN found every structure here, with a cutoff of 330 eV, coarse grids and a held total spin. Energies are single points at those structures, with a free spin and the program's search for lower electronic states, in r²SCAN, r²SCAN+rVV10 and PBEsol at 570 eV, and in HSE06 and DD-PBE0 at 510 eV. (The cutoffs are smooth, and the program's warnings quote their upper ends, 10% higher.) Another method may prefer another site, spin or path than r²SCAN's. DD-PBE0 is PBE0 with 1/ε∞ of exact exchange, here 0.14. A full shell with a wide gap was tested for a magnetic state only in r²SCAN. There is no spin–orbit coupling, and no thermal or zero-point term. A cell's highest filled and lowest empty Kohn–Sham levels are given where they lie at the guest, shifted for its images, which can put them outside the gap.", "cells": "The film is modelled by 6 periodic cells, with no surface, which were chosen from 10 for a low energy and a wide gap. First a learned NEP potential quenched them from the melt at a median rate of about 0.5 K/ps under 0.3 GPa, and the learned PET-MAD-S 1.6 annealed those. r²SCAN, in an earlier build of our DFT code, then aged each by keeping whichever of over 100 local disturbances lowered it, and r²SCAN+rVV10 relaxed it to zero stress. This record uses 2 of them.", "check_against_measurements": "We found no measured energy of solution or charge level to check these against. In As₂Se₃, cells with Cu, Ag or Au are stablest at −1 at mid-gap, while tracers of all three drift as about +1 in the real glass. In HSE06, +1 lies under 0.1 eV higher (4% of the gap or less). The guest's Bader charge is nearly the same at both, so the glass holds the two further electrons. Ten ions' bonds in silica, two silicate glasses and As₂Se₃ were a mean of 3.7% from those in X-ray absorption, and mostly too long, which missed our mark of 3%. The measured ions have compensating charges nearby, which these lack, and six are in a glass of another composition.", "known_errors": "Cells scatter by a median 0.14 eV, and in 10 trials another seed's first search moved the stablest energy by a mean of 0.15 eV (each about 6% of a typical one), and at worst by 0.65 eV. In cells four times as large, 9 energies at charge +1 moved by a mean of 0.02 eV (about 1%), 16 at +2 by 0.10 eV (2%), and 10 at higher charges by 0.25 eV (5%), and at worst by 0.53 eV. About a tenth of charged sites have a potential that is centred away from the guest, and can be further off. VASP's r²SCAN, at the same structures, differed from 21 energies of solution by a mean of 0.04 eV (1.5%). A search twice as hard found a site over 0.1 eV lower for 16 of 81 charges, and ended that much higher for 3. Real films have rarer and deeper sites, and other defects, than a few small cells do, and their density may differ.", "film_alone": {"atoms_in_a_cell": {"As": 30, "Ge": 20, "Se": 50}, "density_g_per_cm3": 4.48, "r²SCAN_permittivity_at_Γ_as_a_median_of_three_cells": {"static": 9.21, "optical": 6.99}, "gap_at_Γ_eV": {"r²SCAN": 1.32, "r²SCAN+rVV10": 1.31, "PBEsol": 1.06, "HSE06": 1.78, "DD-PBE0": 1.85}, "flaws_summed_over_these_cells": {"As with 4 bonds": 1, "Ge with 3 bonds": 2, "Ge with 2 bonds": 2, "Se with 3 bonds": 3, "Se with 1 bonds": 2}}, "definitions": "An energy of solution is that of moving one atom from its own crystal (ferromagnetic bcc Fe, relaxed in each semilocal method on a dense mesh), or from the vacuum, to the lowest site found in a cell. Any electrons go to or from the middle of that method's gap. A real contact sets another Fermi level, and each eV higher adds the charge × 1 eV, so a negative energy needn't mean that the metal dissolves. A charge is the whole cell's, and needn't be the guest's oxidation state. Its images are corrected by Kumagai and Oba's scheme. Charges from −1 to +3 were tried. A learned potential relaxed over 100 starts in a cell, in its voids and its bonds, and at each charge r²SCAN relaxed the lowest few and some others. The guest replaces no atom, so a slow reaction with the film could end lower. A charge has values only if r²SCAN leaves no loose electron, hole or spin in the film in at least half of the cells, though the film's own bonds may take up or give a pair of electrons. A level under 0 or over the gap lies in a band. Two of the film's atoms count as bonded up to 0.33 Å over their covalent radii's sum, unless both are Si, Ge, B or P and they share two or more N, O or C neighbours. A bond is listed as broken or made only if their distance also changes by over 0.5 Å, and a metal's contacts with metals, Si or Ge aren't listed.", "stablest_charge_at_mid-gap": {"r²SCAN": "0", "r²SCAN+rVV10": "0", "PBEsol": "+1", "HSE06": "0", "DD-PBE0": "0"}, "its_mean_energy_of_solution_eV": {"from_its_crystal": {"r²SCAN": 0.35, "r²SCAN+rVV10": 0.32, "PBEsol": 0.66}, "from_the_free_atom": {"r²SCAN": -4.27, "r²SCAN+rVV10": -4.57, "PBEsol": -5.0, "HSE06": -3.61, "DD-PBE0": -3.8}}, "references'_moments_μB": {"the_free_atom": 4.0, "an_atom_of_its_crystal": {"r²SCAN": 2.6, "r²SCAN+rVV10": 2.6, "PBEsol": 2.1}}, "mean_charge_levels_over_the_valence_edge_eV": {"r²SCAN": {"+3/+2": -0.55, "+2/+1": 0.21, "+1/0": 0.56, "0/−1": 0.76}, "r²SCAN+rVV10": {"+3/+2": -0.55, "+2/+1": 0.2, "+1/0": 0.54, "0/−1": 0.76}, "PBEsol": {"+3/+2": -0.5, "+2/+1": -0.07, "+1/−1": 0.61}, "HSE06": {"+3/+2": -0.46, "+2/0": 0.67, "0/−1": 1.2}, "DD-PBE0": {"+3/+2": -0.33, "+2/+1": 0.57, "+1/0": 0.79, "0/−1": 1.11}}, "methods_agree_on": {"the_stablest_charge": false, "the_sign_from_its_crystal": true, "the_sign_from_the_free_atom": true}, "by_charge": {"−1": {"mean_from_its_crystal_eV": {"r²SCAN": 0.45, "r²SCAN+rVV10": 0.42, "PBEsol": 0.82}, "mean_from_the_free_atom_eV": {"r²SCAN": -4.17, "r²SCAN+rVV10": -4.46, "PBEsol": -4.84, "HSE06": -3.31, "DD-PBE0": -3.61}, "r²SCAN_lowest_sites": {"cell 1": {"from_its_crystal_eV": 0.47, "charge_correction_in_that_eV": 0.13, "film's_bonds_changed": {"broken": {"As–Se": 4, "Ge–Se": 1}, "made": {"As–As": 1, "As–Se": 1}}, "neighbours_Å": "Se 2.34, As 2.37, Se 2.44, Se 2.46, Se 2.69", "guest's_Bader_charge_e": 0.8, "cell's_moment_μB": 3.0, "guest's_Hirshfeld_moment_μB": 2.89, "highest_filled_level": {"over_the_film's_valence_edge_eV": 0.72, "share_on_the_guest": 0.69}, "atoms_within_3.6_Å_of_the_guest_xyz": "Se -0.96 0.84 1.96; As 2.22 0.34 0.75; Se -1.64 0.21 -1.80; Se 0.44 -2.39 0.41; Se 2.10 0.22 -1.66; Ge 1.68 -2.16 -1.51; Ge -2.04 -2.26 -1.92"}, "cell 2": {"from_its_crystal_eV": 0.44, "charge_correction_in_that_eV": 0.12, "film's_bonds_changed": {"broken": {"As–Se": 5, "As–As": 1}, "made": {"As–Se": 2, "As–As": 2}}, "neighbours_Å": "Se 2.39, Se 2.41, Se 2.50, Se 2.53", "guest's_Bader_charge_e": 0.88, "cell's_moment_μB": 3.0, "guest's_Hirshfeld_moment_μB": 3.3, "highest_filled_level": {"over_the_film's_valence_edge_eV": 0.59, "share_on_the_guest": 0.12}, "atoms_within_3.6_Å_of_the_guest_xyz": "Se -0.97 2.12 -0.51; Se 1.46 -0.11 1.91; Se 0.52 -1.22 -2.11; Se -1.89 -1.31 1.05; As 2.35 2.18 -0.57; As -1.53 1.86 2.34; As 0.88 2.10 2.67"}}}, "0": {"mean_from_its_crystal_eV": {"r²SCAN": 0.35, "r²SCAN+rVV10": 0.32, "PBEsol": 0.9}, "mean_from_the_free_atom_eV": {"r²SCAN": -4.27, "r²SCAN+rVV10": -4.57, "PBEsol": -4.76, "HSE06": -3.61, "DD-PBE0": -3.8}, "r²SCAN_lowest_sites": {"cell 1": {"film's_bonds_changed": {"broken": {"As–Se": 1, "As–As": 1, "Ge–Se": 1}, "made": {"As–Se": 1, "Ge–Se": 1}}, "neighbours_Å": "Se 2.38, As 2.47, Se 2.50, As 2.62", "guest's_Bader_charge_e": 0.84, "cell's_moment_μB": 4.0, "guest's_Hirshfeld_moment_μB": 3.35, "highest_filled_level": {"over_the_film's_valence_edge_eV": 0.27, "share_on_the_guest": 0.12}, "atoms_within_3.6_Å_of_the_guest_xyz": "Se -2.19 -0.57 -0.75; As -0.60 0.99 2.18; Se 1.38 -1.76 1.12; As 1.17 1.79 -1.51; As 0.38 -0.96 3.29; Ge -2.80 1.62 -1.24"}, "cell 2": {"from_its_crystal_eV": 0.17, "film's_bonds_changed": {"broken": {"As–Se": 4, "As–As": 1, "Ge–Se": 1}, "made": {"As–Se": 2, "As–As": 2, "Ge–Se": 1}}, "neighbours_Å": "Se 2.42, Se 2.43, As 2.54, Se 2.65, As 2.84, As 3.01", "guest's_Bader_charge_e": 0.89, "cell's_moment_μB": 4.0, "guest's_Hirshfeld_moment_μB": 3.32, "lowest_empty_level": {"over_the_film's_valence_edge_eV": 0.97, "share_on_the_guest": 0.39}, "atoms_within_3.6_Å_of_the_guest_xyz": "Se 1.79 -0.11 -1.62; Se -2.26 -0.24 0.87; As 0.93 -1.63 1.71; Se 1.00 2.19 1.12; As -0.85 2.10 -1.71; As 1.58 2.23 -1.28; Se -1.39 -1.11 -2.93"}}}, "+1": {"mean_from_its_crystal_eV": {"r²SCAN": 0.46, "r²SCAN+rVV10": 0.43, "PBEsol": 0.66}, "mean_from_the_free_atom_eV": {"r²SCAN": -4.17, "r²SCAN+rVV10": -4.45, "PBEsol": -5.0, "HSE06": -3.32, "DD-PBE0": -3.67}, "r²SCAN_lowest_sites": {"cell 1": {"charge_correction_in_that_eV": 0.14, "film's_bonds_changed": {"broken": {"As–Se": 1}}, "neighbours_Å": "Se 2.35, Se 2.40, As 2.41, Se 2.52, Ge 2.98", "guest's_Bader_charge_e": 0.79, "cell's_moment_μB": 3.0, "guest's_Hirshfeld_moment_μB": 3.05, "lowest_empty_level": {"over_the_film's_valence_edge_eV": 0.62, "share_on_the_guest": 0.12}, "atoms_within_3.6_Å_of_the_guest_xyz": "Se 1.46 -1.82 -0.31; Se -0.25 2.31 -0.57; As -1.70 -0.74 -1.53; Se -0.24 -0.22 2.50; Ge 0.41 -2.42 1.69; As 1.96 2.66 0.08"}, "cell 2": {"from_its_crystal_eV": 0.38, "charge_correction_in_that_eV": 0.15, "film's_bonds_changed": "none", "neighbours_Å": "As 2.44, Se 2.48, Se 2.48, Se 2.57, Se 2.57, Ge 2.72", "guest's_Bader_charge_e": 0.73, "cell's_moment_μB": 3.0, "guest's_Hirshfeld_moment_μB": 2.84, "highest_filled_level": {"over_the_film's_valence_edge_eV": -0.03, "share_on_the_guest": 0.61}, "atoms_within_3.6_Å_of_the_guest_xyz": "As -1.38 -0.61 -1.92; Se 1.20 -2.16 -0.20; Se -0.69 2.26 0.74; Se -1.55 -1.35 1.54; Se 1.48 1.19 -1.73; Ge 1.52 1.43 1.76"}}}, "+2": {"mean_from_its_crystal_eV": {"r²SCAN": 0.91, "r²SCAN+rVV10": 0.88, "PBEsol": 1.26}, "mean_from_the_free_atom_eV": {"r²SCAN": -3.72, "r²SCAN+rVV10": -4.0, "PBEsol": -4.4, "HSE06": -3.17, "DD-PBE0": -3.32}, "r²SCAN_lowest_sites": {"cell 1": {"from_its_crystal_eV": 0.82, "charge_correction_in_that_eV": 0.46, "film's_bonds_changed": {"broken": {"As–Se": 1, "Ge–Se": 1}, "made": {"As–Se": 1, "Ge–Se": 1}}, "neighbours_Å": "Se 2.49, Ge 2.57, Se 2.58, Se 2.62, Se 2.66, Se 2.83", "guest's_Bader_charge_e": 0.92, "cell's_moment_μB": 4.0, "guest's_Hirshfeld_moment_μB": 3.39, "lowest_empty_level": {"over_the_film's_valence_edge_eV": 0.6, "share_on_the_guest": 0.62}, "atoms_within_3.6_Å_of_the_guest_xyz": "Se -2.17 -1.11 0.49; Ge 2.01 1.57 0.30; Se -0.43 0.64 2.46; Se -1.15 2.01 -1.24; Se 0.82 -1.00 -2.33; Se 1.52 -2.24 0.82; Ge -0.15 0.99 -3.22; Ge -1.17 -1.74 2.75"}, "cell 2": {"from_its_crystal_eV": 1.0, "charge_correction_in_that_eV": 0.57, "film's_bonds_changed": "none", "neighbours_Å": "Se 2.44, As 2.48, Se 2.56, Se 2.57, Se 2.63, Ge 2.87", "guest's_Bader_charge_e": 0.9, "cell's_moment_μB": 4.0, "guest's_Hirshfeld_moment_μB": 3.31, "lowest_empty_level": {"over_the_film's_valence_edge_eV": 0.06, "share_on_the_guest": 0.56}, "atoms_within_3.6_Å_of_the_guest_xyz": "Se -0.64 2.22 0.78; As -1.48 -0.66 -1.88; Se 1.52 1.17 -1.70; Se 1.22 -2.26 -0.09; Se -1.58 -1.39 1.57; Ge 1.62 1.42 1.89"}}}, "+3": {"mean_from_its_crystal_eV": {"r²SCAN": 2.12, "r²SCAN+rVV10": 2.09, "PBEsol": 2.3}, "mean_from_the_free_atom_eV": {"r²SCAN": -2.5, "r²SCAN+rVV10": -2.8, "PBEsol": -3.36, "HSE06": -1.82, "DD-PBE0": -2.06}, "r²SCAN_lowest_sites": {"cell 1": {"from_its_crystal_eV": 1.94, "charge_correction_in_that_eV": 1.07, "film's_bonds_changed": {"broken": {"As–Se": 1, "Ge–Se": 1}, "made": {"As–Se": 1, "Ge–Se": 1}}, "neighbours_Å": "Se 2.46, Se 2.49, Ge 2.53, Se 2.59, Se 2.60, Se 2.87", "guest's_Bader_charge_e": 0.87, "cell's_moment_μB": 3.0, "guest's_Hirshfeld_moment_μB": 3.05, "atoms_within_3.6_Å_of_the_guest_xyz": "Se -2.13 -1.15 0.42; Se -0.45 0.56 2.38; Ge 1.92 1.60 0.44; Se 0.92 -0.89 -2.25; Se -1.14 1.99 -1.22; Se 1.49 -2.32 0.83; Ge -0.11 1.04 -3.23; Ge -1.18 -1.82 2.71"}, "cell 2": {"from_its_crystal_eV": 2.31, "charge_correction_in_that_eV": 1.24, "film's_bonds_changed": {"broken": {"As–As": 1}, "made": {"As–Se": 1}}, "neighbours_Å": "Se 2.43, As 2.47, Se 2.56, Se 2.58, Se 2.63, Ge 2.88", "guest's_Bader_charge_e": 0.91, "cell's_moment_μB": 5.0, "guest's_Hirshfeld_moment_μB": 3.31, "atoms_within_3.6_Å_of_the_guest_xyz": "Se -0.60 2.22 0.78; As -1.44 -0.63 -1.90; Se 1.22 -2.25 -0.10; Se 1.52 1.17 -1.72; Se -1.58 -1.39 1.58; Ge 1.63 1.38 1.92"}}}}, "doubts": ["Some of these results are doubtful; see the notes after them."], "notes_on_the_results": {"doubts": ["At charge −1 in cell 1, the guest binds to or undoes a flaw of the cell's own (Ge with 2 bonds, Se with 3 bonds), which may hold some of the charge, and may be rarer in a real film.", "At charge −1 in cell 2, the guest binds to or undoes a flaw of the cell's own (Se with 3 bonds), which may hold some of the charge, and may be rarer in a real film.", "At charge 0 in cell 1, the guest binds to or undoes a flaw of the cell's own (As with 4 bonds, Ge with 2 bonds, Se with 1 bonds), which may hold some of the charge, and may be rarer in a real film.", "At charge 0 in cell 1, the film ends 0.21 eV lower in r²SCAN once the guest is taken out again, and that gain isn't counted.", "At charge 0 in cell 2, the guest binds to or undoes a flaw of the cell's own (Se with 1 bonds, Se with 3 bonds), which may hold some of the charge, and may be rarer in a real film.", "At charge +1 in cell 1, the guest binds to or undoes a flaw of the cell's own (Ge with 2 bonds, Se with 1 bonds), which may hold some of the charge, and may be rarer in a real film.", "At charge +1 in cell 2, the guest binds to or undoes a flaw of the cell's own (Ge with 3 bonds, Se with 3 bonds), which may hold some of the charge, and may be rarer in a real film.", "At charge +2 in cell 1, the guest binds to or undoes a flaw of the cell's own (Ge with 2 bonds, Ge with 3 bonds, Se with 3 bonds), which may hold some of the charge, and may be rarer in a real film.", "At charge +2 in cell 2, the guest binds to or undoes a flaw of the cell's own (Ge with 3 bonds), which may hold some of the charge, and may be rarer in a real film.", "At charge +3 in cell 1, the guest binds to or undoes a flaw of the cell's own (Ge with 2 bonds, Ge with 3 bonds, Se with 3 bonds), which may hold some of the charge, and may be rarer in a real film.", "At charge +3 in cell 2, in r²SCAN, r²SCAN+rVV10 and HSE06, a hole lies in the film, or in a new bond between its anions.", "At charge +3 in cell 2, in PBEsol and DD-PBE0, much of the spin lies in the film, away from the guest.", "At charge +3 in cell 2, the guest binds to or undoes a flaw of the cell's own (Ge with 3 bonds, Se with 1 bonds), which may hold some of the charge, and may be rarer in a real film."]}, "run_times": ["the guest's starting places, by geometry alone, 2 runs: 9 to 12 s each on 4 vCPUs (AMD EPYC 9755).", "relaxations with a learned potential, and not DFT, 20 runs (101 atoms): 3 to 13 s each on one shared H100.", "relaxations at each charge, in r²SCAN at the searches' cutoff, in our DFT code, 2 runs (101 atoms): 623 to 787 s each on one H100.", "single points in r²SCAN, then r²SCAN+rVV10, then PBEsol, with the search for lower states, in our DFT code, 12 runs (100 to 101 atoms): 223 to 2,196 s each on 8 vCPUs (AMD EPYC, AMD EPYC 9755, Intel Xeon).", "single points in HSE06, then DD-PBE0, with the search for lower states, in our DFT code, 2 runs (100 atoms): 1,172 to 3,849 s each on 16 vCPUs (AMD EPYC, Intel Xeon).", "single points in HSE06, then DD-PBE0, with the search for lower states, in our DFT code, 10 runs (101 atoms): 69 to 110 s each on one H100.", "relaxations of the film with the guest taken out, in r²SCAN at the searches' cutoff, in our DFT code, 2 runs (100 atoms): 1,602 to 1,875 s each on 4 vCPUs (AMD EPYC 9755).", "single points in r²SCAN, with the search for lower states, in our DFT code, 2 runs (100 atoms): 405 to 565 s each on 8 vCPUs (AMD EPYC 9755).", "relaxations at each charge, in r²SCAN at the searches' cutoff, in our DFT code (101 atoms): 10,534 s on 4 vCPUs (AMD EPYC 9755).", "the free atom in r²SCAN, in our DFT code (1 atoms): 56 s on 8 vCPUs (AMD EPYC).", "the free atom in r²SCAN+rVV10, in our DFT code (1 atoms): 90 s on 8 vCPUs (AMD EPYC).", "the free atom in PBEsol, in our DFT code (1 atoms): 75 s on 8 vCPUs (AMD EPYC).", "the free atom in HSE06, in our DFT code (1 atoms): 60 s on 8 vCPUs (AMD EPYC).", "the free atom in DD-PBE0, in our DFT code (1 atoms): 153 s on 8 vCPUs (AMD EPYC 9755).", "the guest's own crystal, relaxed in r²SCAN, in our DFT code (1 atoms): 8 s on 8 vCPUs (AMD EPYC).", "the guest's own crystal, relaxed in r²SCAN+rVV10, in our DFT code (1 atoms): 10 s on 8 vCPUs (AMD EPYC).", "the guest's own crystal, relaxed in PBEsol, in our DFT code (1 atoms): 7 s on 8 vCPUs (AMD EPYC)."]}